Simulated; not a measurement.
{"formula": "YNi2Zn10", "space_group": "Cmcm", "property": "electric field gradients and quadrupole couplings", "method": {"name": "r²SCAN", "program": "our DFT code", "known_error": "In our tests on 74 crystals, 83 quadrupole couplings of various elements lay typically 10% from the measured ones, and within 25% four times in five, though small ones can be far off."}, "notes": ["The gradients are for atoms at rest. Vzz is the tensor's principal value of largest size. A coupling is the size of eQVzz/h, for the isotope's tabulated quadrupole moment Q (Stone, IAEA, INDC(NDS)-0833, 2021). A site's number counts its element's sites in the structure's order.", "The gradient at Ni is less sure than the known error says. In our repeats of gradients over 0.3 × 10²¹ V/m² that passed our other checks, our DFT code's and VASP's sizes differed by over a quarter at 17 of 48 sites of Ni and 12 of 44 of Ir, against 4% of all others."], "caution": "Some of these results are doubtful; see the notes after them.", "structure": {"cell": {"a": 8.651, "b": 10.098, "c": 8.562}, "sites": [["Y", "4c", 0, 0.1265, 0.25], ["Ni", "8d", 0.25, 0.25, 0], ["Zn", "8e", 0.2286, 0, 0], ["Zn", "8f", 0, 0.1538, 0.5998], ["Zn", "8f", 0, 0.376, 0.0427], ["Zn", "8g", 0.1515, 0.6284, 0.25], ["Zn", "8g", 0.2308, 0.3701, 0.25]], "relaxed_in": "r²SCAN", "starting_structure": "a calculated one from the Alexandria database"}, "values": {"sites": {"Y": {"Vzz_1e21_V_per_m2": 1.52, "asymmetry": 0.53}, "Ni": {"Vzz_1e21_V_per_m2": -1.21, "asymmetry": 0.44, "isotope": "61Ni", "quadrupole_coupling_size_MHz": 4.74, "highest_NQR_line_MHz": 2.45}, "Zn1": {"Vzz_1e21_V_per_m2": -4.29, "asymmetry": 0.28, "Vzz_axis": "along b (towards a neighbouring Ni)", "isotope": "67Zn", "quadrupole_coupling_size_MHz": 12.6, "highest_NQR_line_MHz": 3.74}, "Zn2": {"Vzz_1e21_V_per_m2": 4.32, "asymmetry": 0.21, "Vzz_axis": "at 83° to its shortest bond (to Ni)", "isotope": "67Zn", "quadrupole_coupling_size_MHz": 12.7, "highest_NQR_line_MHz": 3.79}, "Zn3": {"Vzz_1e21_V_per_m2": 4.87, "asymmetry": 0.49, "Vzz_axis": "at 76° to its shortest bond (to Ni)", "isotope": "67Zn", "quadrupole_coupling_size_MHz": 14.4, "highest_NQR_line_MHz": 4.13}, "Zn4": {"Vzz_1e21_V_per_m2": 1.59, "asymmetry": 0.75, "Vzz_axis": "towards a neighbouring Zn", "isotope": "67Zn", "quadrupole_coupling_size_MHz": 4.68, "highest_NQR_line_MHz": 1.29}, "Zn5": {"Vzz_1e21_V_per_m2": 3.95, "asymmetry": 0.81, "Vzz_axis": "at 74° to its shortest bond (to Ni)", "isotope": "67Zn", "quadrupole_coupling_size_MHz": 11.7, "highest_NQR_line_MHz": 3.18}}}, "ground_state": {"method": "r²SCAN", "program": "our DFT code", "energy_above_hull_meV_per_atom": 21, "magnetic_order": "none"}, "notes_on_the_results": {"notes": ["At Y and Ni, a coarser mesh of k-points may change the gradient by up to a quarter, or by 0.04 × 10²¹ V/m² where it is small.", "Where the asymmetry is near 1, Vzz's sign and axis say little."]}, "run_times": {"this_property": ["Our DFT code, r²SCAN single point with electric field gradients, 2 runs (26 atoms): 31 s (150 k-points) and 38 s (300 k-points) on 16 vCPUs (Intel Xeon)."]}}